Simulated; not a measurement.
{"formula": "C15H12AgF3N4O3S", "space_group": "P-1", "property": "relaxed structure and formation energy", "method": {"name": "r²SCAN+rVV10", "program": "dft", "known_error": "On molecular and organic crystals with hydrogen in our tests, none with a Hubbard U, it put 14 formation energies 0.1 eV per atom below their measured enthalpies, and made volumes 5% too small, on average. Its competing phases and elements may have used any of our builds. Put on one zero, their energies agreed within 0.13 meV per atom in nine of ten, but about one magnetic run in fifty ended in another state."}, "notes": ["The hull is built from a list of measured and predicted phases of these elements, in the same method. Most of those were relaxed by a learned potential and then loosely by DFT, which in a few left the potential's cell as it was.", "In our tests the cohesive energies of 22 transition metals missed by 0.4 eV per atom on average, and a compound carries its elements' errors in proportion.", "The formation energy leaves out zero-point energy, which matters with so much hydrogen, and in our tests those of compounds rich in N–H bonds lay 0.06 to 0.19 eV per atom below their measured enthalpies.", "An organic compound can lie far above the hull and still keep, since its bonds change only over high barriers.", "The groups are judged by their atoms' distances, and leave out bonds to metals.", "A label such as C1 counts that element's sites, in the structure's order.", "The formation energy is relative to fcc Ag, graphite, O₂ molecules, N₂ molecules, H₂ molecules, orthorhombic S₈ and F₂ molecules.", "Our list of phases has no other structure of this formula, so none was compared.", "r²SCAN+rVV10 puts Cu's and Ag's filled d levels too high, so such a compound's gap is typically 0.6 to 1.1 eV too narrow, and can close."], "caution": "Some of these results are doubtful; see the notes after them.", "structure": {"cell": {"a": 9.538, "b": 9.635, "c": 10.759, "alpha": 110.38, "beta": 110.33, "gamma": 91.51}, "sites": [["Ag", "2i", 0.145, 0.2696, 0.0117], ["C", "2i", 0.084, 0.942, 0.3105], ["C", "2i", 0.1065, 0.1838, 0.4995], ["C", "2i", 0.1471, 0.0406, 0.4555], ["C", "2i", 0.1656, 0.2769, 0.6427], ["C", "2i", 0.2206, 0.555, 0.4035], ["C", "2i", 0.2478, 0.9938, 0.558], ["C", "2i", 0.2544, 0.8916, 0.9874], ["C", "2i", 0.2389, 0.5855, 0.2912], ["C", "2i", 0.2666, 0.2309, 0.746], ["C", "2i", 0.3071, 0.0878, 0.7006], ["C", "2i", 0.3376, 0.6032, 0.5361], ["C", "2i", 0.3755, 0.6685, 0.3153], ["C", "2i", 0.4027, 0.2735, 0.3075], ["C", "2i", 0.4748, 0.6845, 0.5594], ["C", "2i", 0.4924, 0.7176, 0.4479], ["O", "2i", 0.1361, 0.6779, 0.7316], ["O", "2i", 0.1906, 0.6083, 0.9393], ["O", "2i", 0.3992, 0.6845, 0.8833], ["N", "2i", 0.0324, 0.8596, 0.1917], ["N", "2i", 0.1264, 0.5276, 0.155], ["N", "2i", 0.3009, 0.2409, 0.1995], ["N", "2i", 0.3191, 0.3206, 0.8896], ["H", "2i", 0.0282, 0.2202, 0.4209], ["H", "2i", 0.0199, 0.5036, 0.1505], ["H", "2i", 0.1152, 0.49, 0.3844], ["H", "2i", 0.1315, 0.5851, 0.0931], ["H", "2i", 0.1333, 0.3869, 0.6759], ["H", "2i", 0.278, 0.8831, 0.5243], ["H", "2i", 0.3249, 0.5789, 0.6227], ["H", "2i", 0.3089, 0.4304, 0.9133], ["H", "2i", 0.3843, 0.0506, 0.7788], ["H", "2i", 0.3884, 0.6932, 0.2285], ["H", "2i", 0.402, 0.2191, 0.5336], ["H", "2i", 0.4169, 0.303, 0.9555], ["S", "2i", 0.2438, 0.6954, 0.8715], ["F", "2i", 0.1159, 0.9247, 0.97], ["F", "2i", 0.3295, 0.9126, 0.1249], ["F", "2i", 0.3282, 0.9849, 0.9547]], "relaxed_in": "r²SCAN+rVV10", "before_relaxation": {"source": "a measured one from the Crystallography Open Database", "space_group": "P-1", "cell": {"a": 9.922, "b": 10.079, "c": 10.922, "alpha": 111.27, "beta": 111.23, "gamma": 90.15}, "sites": [["Ag", "2i", 0.176, 0.2943, 0.0018], ["C", "2i", 0.0686, 0.931, 0.306], ["C", "2i", 0.1112, 0.1738, 0.4882], ["C", "2i", 0.1424, 0.0342, 0.4493], ["C", "2i", 0.1771, 0.2696, 0.6278], ["C", "2i", 0.2294, 0.5537, 0.398], ["C", "2i", 0.242, 0.9925, 0.5512], ["C", "2i", 0.2467, 0.8716, 0.9705], ["C", "2i", 0.2547, 0.5847, 0.2933], ["C", "2i", 0.2762, 0.2288, 0.7308], ["C", "2i", 0.3085, 0.0895, 0.6913], ["C", "2i", 0.3358, 0.6036, 0.5352], ["C", "2i", 0.3849, 0.6654, 0.3272], ["C", "2i", 0.4216, 0.2757, 0.2926], ["C", "2i", 0.4673, 0.6822, 0.5681], ["C", "2i", 0.4916, 0.715, 0.4636], ["O", "2i", 0.1315, 0.663, 0.7243], ["O", "2i", 0.1375, 0.6208, 0.9276], ["O", "2i", 0.3609, 0.6437, 0.8903], ["N", "2i", 0.0067, 0.848, 0.1933], ["N", "2i", 0.1497, 0.5273, 0.1522], ["N", "2i", 0.3323, 0.2458, 0.1814], ["N", "2i", 0.3359, 0.3246, 0.8744], ["H", "2i", 0.0459, 0.2027, 0.4202], ["H", "2i", 0.0604, 0.521, 0.155], ["H", "2i", 0.1414, 0.4999, 0.376], ["H", "2i", 0.153, 0.5897, 0.1114], ["H", "2i", 0.1551, 0.363, 0.6538], ["H", "2i", 0.264, 0.8992, 0.525], ["H", "2i", 0.3187, 0.584, 0.6056], ["H", "2i", 0.3429, 0.4157, 0.8797], ["H", "2i", 0.3749, 0.0613, 0.7591], ["H", "2i", 0.4012, 0.6868, 0.2572], ["H", "2i", 0.421, 0.2302, 0.5145], ["H", "2i", 0.4264, 0.3077, 0.9174], ["S", "2i", 0.2172, 0.6814, 0.869], ["F", "2i", 0.1235, 0.9223, 0.9586], ["F", "2i", 0.3196, 0.9001, 0.1091], ["F", "2i", 0.3198, 0.9428, 0.9336]]}}, "values": {"formation_energy_eV_per_atom": -0.317, "energy_above_hull_meV_per_atom": 295, "cohesive_energy_eV_per_atom": 4.94, "band_gap_eV": 3.16, "gap_is_direct": false, "least_direct_gap_eV": 3.18, "density_g_per_cm3": 1.91, "volume_Å3_per_atom": 10.98, "magnetic_order": "none", "covalent_groups_of_non_metals_per_formula_unit": {"C7H6N2": 2, "CF3O3S": 1}, "dimensions_of_bonding": 1, "is_polar": false, "nearest_neighbours_Å": {"N–H": 1.01, "C–H": 1.08, "C–N": 1.16, "C–F": 1.33, "C–C": 1.38, "O–S": 1.45, "Ag–N": 2.15}, "neighbours": {"Ag": "4 N (2 at 2.15 to 2.17 and 2 at 2.48 to 2.58 Å, the nearest two 140° apart) [AgN₄, with angles of 92 to 140°]", "C1 and C13": "1 N at 1.16 Å and 1 C at 1.41 Å (N–C–C 179°)", "C2, C4, C5, C6, C10, C11, C12 and C15": "1 H at 1.08 to 1.09 Å and 2 C at 1.38 to 1.41 Å (C–C–C 120 to 121°)", "C3 and C14": "3 C at 1.40 to 1.41 Å", "C7": "3 F (1 at 1.33 and 2 at 1.34 Å) and 1 S at 1.84 Å", "C8 and C9": "1 N at 1.38 Å and 2 C at 1.40 to 1.41 Å", "O1, O2 and O3": "1 S at 1.45 to 1.47 Å", "N1 and N3": "1 C at 1.16 Å and 1 Ag at 2.15 to 2.17 Å (C–N–Ag 156 to 157°)", "N2 and N4": "2 H at 1.01 to 1.02 Å (113 to 114° apart), 1 C at 1.38 Å and 1 Ag at 2.48 to 2.58 Å (C–N–Ag 112 to 113°)", "H1, H3, H5, H6, H7, H9, H10 and H11": "1 C at 1.08 to 1.09 Å", "H2 and H12": "1 N at 1.02 Å, facing 1 O at 1.96 to 1.98 Å (N–H···O 155 to 166°)", "H4 and H8": "1 N at 1.01 Å, facing 1 O at 2.00 to 2.07 Å (N–H···O 151 to 154°)", "S": "3 O (2 at 1.45 and 1 at 1.47 Å) and 1 C at 1.84 Å", "F1, F2 and F3": "1 C at 1.33 to 1.34 Å"}, "lowest_mixture_of_other_formulas": [{"formula": "C", "share_of_atoms": 0.327}, {"formula": "NH4HF2", "space_group": "Pmna", "share_of_atoms": 0.256, "formation_energy_eV_per_atom": -1.183, "structure_is_from": "the Materials Project"}, {"formula": "C3H3O3N3", "space_group": "C2/c", "share_of_atoms": 0.192, "formation_energy_eV_per_atom": -0.711, "structure_is_from": "the Materials Project"}, {"formula": "NH4HCO3", "space_group": "Pccn", "share_of_atoms": 0.096, "formation_energy_eV_per_atom": -0.965, "structure_is_from": "the Materials Project"}, {"formula": "NH4F", "space_group": "P-43m", "share_of_atoms": 0.077, "formation_energy_eV_per_atom": -0.962, "structure_is_from": "our own calculations"}, {"formula": "AgS2", "space_group": "Pa-3", "share_of_atoms": 0.026, "formation_energy_eV_per_atom": -0.093, "structure_is_by_analogy": true}, {"formula": "Ag2S", "space_group": "P2_1/c", "share_of_atoms": 0.026, "formation_energy_eV_per_atom": -0.107, "structure_is_from": "the Materials Project"}], "energy_above_that_mixture_meV_per_atom": 295}, "measured": ["Measured at an unlisted temperature: a = 9.922 Å, b = 10.079 Å, c = 10.922 Å, α = 111.27°, β = 111.23° and γ = 90.15° (Lamann-Glees and Ruschewitz, Crystal Growth & Design, 2012; COD 4502948). The relaxed volume is 8.6% smaller. In the measured cell, the relaxed fractional coordinates put the farthest atom 0.60 Å from its measured place. One C atom's 3 nearest F in the measured crystal lie at a mean of 1.31 Å, and in the relaxed one the same atoms lie at a mean of 1.34 Å. Either the calculation or the measurement may be at fault, since published coordinates are often much less sure than the cell."], "notes_on_the_results": {"notes": ["DFT reaches this structure both by itself and after a learned potential has taken the relaxation's first steps. No distortion of lower symmetry was looked for, except any that an order of spins or orbitals brings, so the crystal may be unstable against one.", "The crystal's relaxation moved far from the starting structure.", "Its volume ends 9% smaller than in the measured structure from which it began. The calculation leaves out thermal and zero-point expansion.", "The strongest bonds, judged by their lengths, form chains and separate CF₃SO₃ groups, and the shortest contact between those is O–H at 1.96 Å. Between atoms other than H it is F–F at 2.81 Å.", "The NH₄F in the mixture lies 11 meV per atom below a measured form, which is in space group P6_3mc (COD 2107259).", "No moments survive from a start with parallel spins.", "The band gap is indirect, from the zone-boundary point k = (0.5, 0, 0) to the zone-boundary point k = (0.5, 0, −0.5). The least direct gap lies at a point near k = (0.36, 0.11, −0.54). Here k is in the reciprocal axes of the conventional cell."]}, "run_times": {"relaxation_and_ground_state": ["The learned potential PET-MAD, first guess at the structure, which DFT may not use (78 atoms): 55 s on 4 vCPUs (AMD EPYC).", "r²SCAN+rVV10 single point, 2 runs (78 atoms, 12 k-points, spin-polarised): 17 to 22 s each on 16 vCPUs (AMD EPYC).", "r²SCAN+rVV10 relaxation, 4 runs (78 atoms): from 14 s (18 k-points, 2 steps) to 62 s (12 k-points, 19 steps) on 16 vCPUs (AMD EPYC), summing to 2.5 min.", "r²SCAN+rVV10 single point with band energies, 3 runs (78 atoms, 18 k-points): from 29 s (bands at 15 k-points) to 46 s (bands at 67 k-points) on 16 vCPUs (AMD EPYC), summing to 1.9 min.", "Together these used 85 vCPU-minutes."]}}